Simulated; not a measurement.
{"step": "IrF5* + AlH3F* → IrHF5* + AlH2F*", "face": "Ir(111)", "about": "Part of a network of reactions for the thermal atomic layer deposition of Ir on itself. The slab was cut from the crystal at rev-vdW-DF2's lattice (a = 3.859 Å), and is 11.1 Å thick, with its lowest 67% of atoms held. In rev-vdW-DF2's tests of this slab with Cl, CO and an adatom, a finer k-mesh than the energies' moved an energy of adsorption by up to 0.02 eV (1.0%), a wider cell (where the site was the same) by 0.05 eV (2.3%), and more held layers by 0.06 eV (2.9%), where the percentages are of those energies' mean size.", "method": "Plane-wave PAW DFT in our DFT code. rev-vdW-DF2 made the structures and vibrations, from starts that learned potentials proposed, and r²SCAN+rVV10, optB88-vdW and RPBE are single points on those structures. optB88-vdW is close kin to rev-vdW-DF2, so their agreement shows little, and RPBE has no dispersion, so it binds large fragments too weakly. A star marks what is adsorbed. Each fragment is alone in its cell on a clean face, where a film that grows is crowded and rough. Energies are electronic, with no zero-point energy unless they say so. The slab is Ir96, with its lowest 64 atoms held, in a cell of 1.03 nm² by 27.5 Å, with a dipole correction. Its k-mesh is 2×2 shifted for structures and 3×3 shifted for energies, which are extrapolated from a Gaussian smearing of 0.2 eV. Each energy had a search for lower electronic states. rev-vdW-DF2's also tested for a magnet, and the other methods have spin only where it found one. Wavenumbers are with the slab held still, so by the reduced mass the stretch of a bond to one of its atoms is too low, by up to about half where that atom is much the lighter. Reactants and products are each at their lowest found, and apart, from runs that aren't among those timed here. Atoms count as bonded within 1.22 times the sum of their covalent radii plus 0.1 Å, and hollows of different stacking aren't told apart.", "search": "The learned potential PET-MAD began 36 scans and 80 guesses with the bonds half made, and refined the lowest. DFT tried 1 of the lowest paths, and a lower one may exist. Moves between sites and conformers are taken to be faster than the step. One calculator jumped between all these structures, which is the likely cause of any warning on its trajectory's energy.", "known_errors": ["Against 15 barriers of small molecules on Ru, Rh, Ir and NiAl, derived from measurements (three are those of functionals that match molecular beams, one of them RPBE), the mean absolute error was 0.41 eV (46% of the mean size) in rev-vdW-DF2, 0.50 (55%) in r²SCAN+rVV10, 0.35 (39%) in optB88-vdW and 0.16 (18%) in RPBE. On average rev-vdW-DF2 put the 7 from the gas 0.56 eV (77%) too low, the 5 splittings on the surface 0.29 eV (31%) too low and the 3 recombinations 0.28 eV (22%) too high. In rev-vdW-DF2, 29 differences between them of over 0.2 eV (0.87 on average) were 58% off, and 86% had the right sign. So rev-vdW-DF2 missed our pass mark (0.2 eV and 25%, with differences under 50% off and 85% right in sign). RPBE met it. Trends between faces are barely tested. No measured case had a halogen, a precursor or a large ligand, or was on Mo or a silicide.", "In all 26 whole reactions that were checked against tabulated enthalpies (of metal halides, carbonyls and RuO₄), all four methods put the way from the gaseous precursor to the film too far uphill, by a mean 1.6 to 1.9 eV a molecule (47% to 57% of the mean size). Their spread doesn't show this error, and how it's shared among the steps is unknown.", "A random 162 steps were searched again on PET-MAD alone, about three times as hard and from another seed. In rev-vdW-DF2 its top was over 0.1 eV lower (about 14% of a typical barrier) in 24, and that much higher in 11. Only 10 of the lower ones were converged saddles that lead to the products, and those were at most 0.5 eV lower.", "As a test of the program alone, VASP made r²SCAN+rVV10 single points on the same structures for 1099 steps of smaller fragments without spin. Its barriers differed from our DFT code's by a mean 0.004 eV (0.6% of their mean size), and by at most 0.03."], "outcome": "On the lowest proposed path DFT found no saddle, and its products relaxed straight back to the reactants. The path may rise further, so the barrier is a lower bound for it. The top is no stationary point: DFT relaxed it with its reacting coordinates held where PET-MAD's path was highest, and with springs on any other bond within the adsorbate that was about to part.", "reaction_energy_eV": {"rev-vdW-DF2": 0.65, "r²SCAN+rVV10": 0.87, "optB88-vdW": 0.61, "RPBE": 0.33, "range": "0.54 eV, 88% of their mean size (0.26 eV without RPBE)", "signs": "agree"}, "in_rev-vdW-DF2": {"apart": {"IrF5*": "Ir to 2 Ir; F to 1 Ir (×4)", "AlH3F*": "Al to 3 Ir; H to 1 Ir (×3)", "AlH2F*": "Al to 3 Ir; H to 1 Ir (×2)", "IrHF5*": "Ir to 1 Ir; F to 1 Ir (×2); H to 1 Ir"}, "along_the_path": {"before": {"eV_against_the_top_on_the_structures_mesh": -0.98, "parting_Al7–H11_Å": 1.96, "forming_Ir1–H11_Å": 3.15, "bonded": "Ir to 2 Ir; F to 1 Ir (×4); Al to 3 Ir; H to 1 Ir (×2)"}, "top": {"eV_against_the_top_on_the_structures_mesh": 0.0, "parting_Al7–H11_Å": 3.62, "forming_Ir1–H11_Å": 1.56, "bonded": "Ir to 2 Ir; F to 1 Ir (×4); Al to 3 Ir; H to 1 Ir (×2)"}}, "at_the_top": {"bonds_to_the_slab_Å": {"Ir1–Ir(s)": [2.75, 2.87], "F2–Ir(s)": [2.2], "F3–Ir(s)": [2.1], "F4–Ir(s)": [2.36], "Al7–Ir(s)": [2.55, 2.6, 2.97], "F8–Ir(s)": [2.33], "H9–Ir(s)": [1.63], "H11–Ir(s)": [1.72]}, "own_bonds_Å": {"Ir1–F2": 2.04, "Ir1–F3": 2.04, "Ir1–F4": 2.03, "Ir1–F5": 1.92, "Ir1–F6": 1.94, "Al7–F8": 1.74, "Al7–H9": 1.9, "Al7–H10": 1.57, "Ir1–H11": 1.56}, "bader_charge_e": -0.56, "bader_charges_e": {"Ir1": 1.64, "F2": -0.56, "F3": -0.56, "F4": -0.56, "F5": -0.52, "F6": -0.54, "Al7": 2.25, "F8": -0.81}, "work_function_eV": {"clean": 5.75, "with_it": 7.1}, "d_band_centre_of_the_bonded_atoms_when_clean_eV": -2.13, "largest_move_of_a_slab_atom_Å": 0.14, "wavenumbers_cm-1": "115i 39 45 83 98 113 120 123 161 162 169 173 198 217 237 282 289 359 378 404 413 429 437 478 549 580 601 622 923 1372 1925 1960 2107", "structure_Å": "Ir1 0.00 0.00 2.44; F2 1.72 -1.06 2.23; F3 -1.13 -1.66 2.09; F4 -1.82 0.90 2.37; F5 -0.20 -0.67 4.23; F6 1.10 1.38 3.24; Al7 -1.09 4.69 2.21; F8 0.35 5.64 2.34; H9 -2.38 6.00 1.74; H10 -1.71 4.13 3.54; H11 0.09 1.32 1.61; Ir(s) 0.56 1.07 -0.02; Ir(s) -0.82 -1.34 0.04; Ir(s) 1.94 -1.30 0.05; Ir(s) -2.22 1.07 0.05; Ir(s) -0.82 3.41 0.02; Ir(s) -2.20 5.78 0.13; Ir(s) 0.59 5.78 0.02"}}, "run_times": ["a search for a fragment's poses with the learned potential PET-MAD (102 atoms): 261 s on 16 vCPUs (AMD EPYC).", "a search for a step's saddles with the learned potential PET-MAD (107 atoms): 4,715 s on 16 vCPUs (AMD EPYC).", "rev-vdW-DF2 search for a saddle and its ends in our DFT code, with the learned potential PET-MAD choosing the steps (107 atoms): 986 s on 16 vCPUs (AMD EPYC).", "rev-vdW-DF2 relaxation of a slab in our DFT code (96 atoms): 58 s on 16 vCPUs (AMD EPYC).", "rev-vdW-DF2 single point on a slab in our DFT code, with a search for lower electronic states, 3 runs (96 to 107 atoms): 30 to 526 s each on 16 vCPUs (AMD EPYC).", "r²SCAN+rVV10 single point on a slab in our DFT code, with a search for lower electronic states, 2 runs (96 to 107 atoms): 206 to 359 s each on 16 vCPUs (AMD EPYC).", "optB88-vdW single point on a slab in our DFT code, with a search for lower electronic states, 2 runs (96 to 107 atoms): 52 to 86 s each on 16 vCPUs (AMD EPYC).", "RPBE single point on a slab in our DFT code, with a search for lower electronic states, 2 runs (96 to 107 atoms): 39 to 80 s each on 16 vCPUs (AMD EPYC).", "rev-vdW-DF2 force constants of an adsorbate by finite differences in our DFT code, 2 runs (107 atoms): 753 to 764 s each on 16 vCPUs (AMD EPYC, Intel Xeon)."]}